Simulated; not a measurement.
{"formula": "C7H10CuF6NS2", "space_group": "C2/c", "property": "band gap", "method": {"name": "HSE06, without phonons or spin–orbit coupling, but for the values that name the coupling", "program": "dft", "known_error": ""}, "notes": ["HSE06's band edges were sought on its k-mesh, at points where the ground state's bands lie at or near their edges, and where its own levels pointed to a narrower gap. So a place that symmetry doesn't fix is usually taken from those bands, and is only rough.", "Coordinates of k are in the reciprocal axes of the conventional cell."], "structure": {"cell": {"a": 14.485, "b": 10.441, "c": 8.312, "beta": 113.96}, "sites": [["N", "4e", 0, 0.1896, 0.25], ["H", "8f", 0.043, 0.0345, 0.1436], ["H", "8f", 0.1132, 0.175, 0.1569], ["H", "8f", 0.1275, 0.0097, 0.4725], ["H", "8f", 0.1987, 0.1503, 0.4852], ["H", "8f", 0.2158, 0.0122, 0.377], ["Cu", "4e", 0, 0.5734, 0.25], ["C", "4e", 0, 0.315, 0.25], ["C", "8f", 0.0801, 0.1156, 0.2276], ["C", "8f", 0.0927, 0.2963, 0.7389], ["C", "8f", 0.16, 0.0697, 0.4017], ["S", "8f", 0.0887, 0.4097, 0.2184], ["F", "8f", 0.0484, 0.1926, 0.638], ["F", "8f", 0.1482, 0.2509, 0.902], ["F", "8f", 0.1602, 0.3388, 0.6759]], "relaxed_in": "r²SCAN+rVV10", "starting_structure": "a measured one from the Crystallography Open Database"}, "values": {"band_gap_eV": 3.28, "gap_type": "indirect, but nearly direct", "valence_top_at": "near k = (0.26, 0.06, 0.19)", "conduction_bottom_at": "zone-boundary point k = (1, 0, 0)", "least_direct_gap_eV": 3.3, "least_direct_gap_at": "zone-boundary point k = (1, 0, 0)", "band_gap_with_spin_orbit_eV": 3.28}, "ground_state": {"method": "r²SCAN+rVV10", "program": "dft", "energy_above_hull_meV_per_atom": 305, "band_gap_eV": 2.41, "magnetic_order": "none"}, "notes_on_the_results": {"notes": ["Spin–orbit coupling doesn't change the gap in r²SCAN on this structure, and so is taken not to change HSE06's.", "The remaining notes are on the crystal's structure and ground state.", "Its volume ends 9% smaller than in the measured structure from which it began. The calculation leaves out thermal and zero-point expansion."]}, "run_times": {"this_property": ["HSE06 single point with band energies (54 atoms, 3×3×3 k-mesh, bands at 6 k-points): 50 s on 32 vCPUs (Intel Xeon).", "r²SCAN single point, 2 runs (54 atoms): 9 s (24 k-points) and 32 s (75 k-points) on 16 vCPUs (Intel Xeon).", "r²SCAN single point with band energies, 3 runs (54 atoms, 24 k-points): from 14 s (bands at 10 k-points) to 34 s (bands at 42 k-points) on 16 vCPUs (Intel Xeon), summing to 71 s.", "r²SCAN+SOC single point with band energies (54 atoms, 24 k-points, with a search for the band edges over many further k-points): 27 s on 16 vCPUs (Intel Xeon).", "Together these used 64 vCPU-minutes.", "Of these, the runs added for a study of the band edges with spin–orbit coupling (methods run: r²SCAN, r²SCAN+SOC) used 37 vCPU-minutes.", "A calculation may also rest on runs that weren't added for it."]}}